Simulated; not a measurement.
{"material": "amorphous SiO₂/largely crystalline HfO₂ with an oxide layer of 75% Ge and 25% Th", "family": "dipole layers between amorphous silica and largely crystalline hafnia", "design": {"dopant": "Ge", "codopant": "Th", "share": 25}, "added_cations_1e14_per_cm2": {"Ge": 5.44, "Th": 1.81}, "method": "Learned potentials made this structure. NEP89 quenched the two films, and PET-MAD relaxed them, and then, with every mass set to 25 u, melted the middle of the stack at 5000 K, held it at 3200 K for 4.5 ps, cooled it to 1400 K in 9 ps and then to 100 K, and relaxed it. r²SCAN at 500 eV (PAW, Γ point, dipole correction) then relaxed it for up to 12 steps, towards 0.12 eV/Å. Atoms tagged 0 stayed where the potentials put them, and those tagged 2 moved as one body. The undoped stacks' and crystalline oxides' values were calculated beforehand in the DFT code, with the same PAW files. A threshold shift is the vacuum step of a blank, which is the same stack with a layer of HfO₂, less this stack's.", "check_against_measurements": "This method missed its check: for six elements, differences between mean shifts were 0.32 V off, where 0.25 was allowed and predicting no change gives 0.44. That supports a large change's direction, and not its size. The other quantities are unchecked. No measured shift was compared for Ge. No measured shift was compared for Th.", "limits": "There is no silicon channel, gate metal or fixed charge, and the layer was put at the interface by hand. The potentials have no explicit long-range electrostatics. PET-MAD's energies favour large dipoles more than r²SCAN's do, so it probably exaggerates differences between layers. The slab's free faces can set its gap. The melt's height is fixed by an assumed volume for each oxide, which the added thickness mostly repeats.", "note": "This is one small glass. Its step scatters from glass to glass by 0.6 to 1.2 V, depending on the layer, so only the mean of many is a prediction. A state's shares are as the DFT code divides it among the atoms, and another division would give other shares.", "zero_of_the_shifts": "The blank only adds HfO₂ to HfO₂, which should shift nothing, yet its vacuum step lies 0.26 ± 0.05 V from that of the stack with no layer, for an unknown cause. So the zero of these shifts is unsure by about that much, and those from the blank were mostly more negative than the measured ones. This layer's mean shift is negative from the blank and positive from the stack with no layer, so the calculation doesn't show which way it moves a threshold.", "threshold_shift_of_all_cells_V": {"mean": -0.106, "standard_error": 0.07, "cells": 124, "mean_from_the_stack_with_no_layer": 0.166}, "r2SCAN": {"vacuum_step_hafnia_less_silica_eV": -2.53, "slab_gap_eV": 3.881, "highest_filled_state_shares": {"Si": 0.02, "O": 0.96, "Hf": 0.0, "Ge": 0.01, "Th": 0.01}, "lowest_empty_state_shares": {"Si": 0.0, "O": 0.43, "Hf": 0.52, "Ge": 0.05, "Th": 0.0}, "threshold_shift_V": 1.678, "largest_force_left_eV_per_angstrom": 0.113, "dopants": {"Ge": {"effective_coordination_number": 4.18, "oxygen_bond_angstrom": 1.768, "share_of_its_oxygens_on_Si": 0.44, "share_of_its_oxygens_on_Hf": 0.48}, "Th": {"effective_coordination_number": 5.8, "oxygen_bond_angstrom": 2.331, "share_of_its_oxygens_on_Si": 0.17, "share_of_its_oxygens_on_Hf": 0.75}}, "Si_O_Si_bridges": 40, "oxygens_on_one_Si": 16, "O_O_bonds": 0}, "structure_from_the_learned_potentials": {"cell_angstrom": [10.5, 10.5, 29.0], "elements": "Si O Si O O O O O O Si O O O O Si Si O Si O Si O O O O Si O Si Si O O Si O O Si Si Si O O O Si O Si O O O Si Si Si Si O O O O O O O O O O O Si Si O O Si O O Si O O O O O O O Hf Hf O O Hf O O O Hf O O Hf O Hf O O Hf O Hf O O Hf Hf O O Hf O O Hf O O O O Hf Hf Hf O O O O O Hf O Hf O O O O O O O O Hf Hf O O O Hf Hf Hf O O O O O O Hf Hf O O O Ge O O Ge O Ge Ge O O O O O O O O Ge Th Ge O Th O O", "tags": "000101000011010100011110011110011111011001010010000110010001110111100011112121111121212121212111112212112121222211122122222112111221221212221222111111111111111111111111", "positions_angstrom": [[9.522, 5.212, 6.264], [1.116, 10.161, 7.475], [8.882, 2.516, 6.257], [1.639, 9.806, 11.516], [2.77, 6.05, 5.432], [8.542, 2.861, 12.557], [8.828, 3.955, 5.48], [6.67, 3.954, 8.83], [2.35, 8.626, 5.55], [1.227, 9.735, 5.885], [0.45, 7.647, 12.503], [7.056, 2.555, 15.188], [7.623, 1.512, 5.99], [4.569, 8.244, 9.98], [9.323, 7.994, 6.204], [3.345, 4.442, 9.002], [2.025, 3.406, 5.169], [4.542, 7.228, 8.715], [2.175, 1.933, 7.22], [2.485, 0.64, 11.139], [8.576, 1.144, 10.403], [0.161, 1.271, 8.968], [1.71, 2.039, 11.453], [5.944, 7.46, 7.896], [6.15, 8.318, 6.516], [3.852, 0.615, 11.952], [9.905, 4.956, 15.698], [10.101, 7.948, 9.333], [2.734, 0.618, 9.515], [8.635, 5.38, 7.632], [1.447, 2.0, 5.763], [6.104, 2.126, 10.733], [2.811, 4.425, 12.134], [8.17, 6.891, 11.569], [9.154, 4.083, 11.658], [1.667, 3.653, 11.303], [1.71, 0.561, 5.042], [4.24, 3.146, 9.324], [6.648, 7.117, 11.086], [3.375, 7.465, 6.0], [9.518, 6.581, 5.422], [7.189, 5.268, 17.317], [7.717, 8.217, 6.096], [4.228, 5.762, 9.345], [3.365, 7.484, 7.625], [2.111, 4.739, 6.145], [1.551, 8.181, 11.473], [8.258, 4.146, 8.607], [6.875, 0.624, 7.156], [3.033, 4.495, 7.441], [9.944, 7.774, 7.71], [9.129, 0.908, 14.795], [0.248, 4.152, 11.871], [5.924, 9.937, 6.608], [8.842, 2.826, 7.855], [9.741, 9.459, 9.698], [4.935, 7.755, 5.545], [0.576, 4.932, 6.644], [10.242, 9.147, 5.516], [1.106, 7.702, 9.961], [9.269, 0.39, 9.154], [5.767, 2.672, 9.261], [5.98, 1.523, 8.149], [9.092, 7.037, 10.23], [5.715, 8.448, 11.123], [8.931, 4.073, 10.062], [8.407, 5.414, 12.183], [1.67, 0.915, 8.372], [10.326, 1.927, 5.885], [8.086, 10.448, 8.002], [1.942, 4.193, 9.788], [2.888, 7.446, 12.026], [9.931, 9.621, 19.328], [3.378, 6.828, 17.649], [1.454, 4.73, 23.954], [1.46, 10.109, 18.922], [8.46, 6.175, 22.423], [3.474, 9.245, 14.4], [1.421, 8.479, 20.183], [10.116, 2.057, 19.667], [6.804, 6.628, 18.027], [1.485, 9.456, 17.002], [6.703, 2.339, 21.948], [0.004, 0.084, 15.888], [1.448, 2.287, 23.891], [4.9, 9.536, 16.673], [3.203, 3.582, 23.53], [9.584, 3.907, 19.377], [6.704, 3.589, 23.534], [1.414, 1.141, 20.329], [4.958, 9.981, 23.95], [3.292, 2.547, 19.874], [10.201, 7.582, 21.933], [3.086, 7.28, 19.724], [6.967, 3.901, 18.193], [10.426, 6.973, 18.552], [5.736, 2.873, 16.579], [4.979, 10.408, 18.453], [6.708, 10.309, 22.137], [8.46, 9.987, 23.948], [4.063, 5.562, 16.17], [3.208, 5.053, 22.138], [4.297, 1.706, 15.874], [6.687, 7.504, 19.79], [10.204, 10.308, 22.126], [8.663, 5.287, 16.692], [3.202, 2.332, 21.942], [8.562, 6.994, 20.321], [4.958, 0.924, 22.428], [10.207, 8.836, 23.516], [1.455, 0.921, 22.415], [10.196, 2.336, 21.936], [3.14, 1.166, 18.345], [4.687, 5.954, 13.699], [6.343, 9.306, 19.316], [8.456, 2.294, 23.9], [4.958, 6.172, 22.427], [3.068, 7.042, 15.133], [3.209, 8.834, 23.52], [6.718, 7.587, 21.941], [3.211, 7.581, 21.938], [3.209, 10.305, 22.13], [4.952, 4.733, 23.958], [6.157, 1.544, 18.043], [1.71, 5.881, 20.218], [1.457, 7.539, 23.886], [4.926, 6.629, 20.281], [6.509, 2.566, 19.805], [0.485, 5.104, 18.746], [8.467, 7.543, 23.898], [6.706, 5.06, 22.144], [10.196, 8.847, 15.018], [8.455, 0.928, 22.422], [1.456, 6.167, 22.419], [3.186, 8.641, 16.375], [4.95, 2.29, 23.904], [9.736, 3.526, 14.982], [4.962, 7.54, 23.896], [8.457, 4.738, 23.955], [10.206, 5.054, 22.134], [3.386, 9.147, 18.892], [6.712, 8.837, 23.526], [10.203, 3.583, 23.526], [1.458, 9.981, 23.941], [6.043, 5.034, 16.131], [3.019, 4.283, 15.0], [3.84, 7.654, 13.481], [8.318, 1.476, 20.21], [0.689, 4.73, 16.728], [9.865, 7.669, 13.833], [4.013, 3.91, 17.353], [8.526, 2.42, 14.256], [3.93, 4.351, 13.422], [4.872, 2.938, 13.473], [5.194, 8.602, 12.675], [10.079, 6.13, 14.637], [8.394, 7.855, 12.886], [6.563, 9.745, 10.678], [1.72, 3.414, 18.941], [4.974, 1.124, 20.292], [1.474, 1.101, 15.198], [7.112, 0.804, 11.271], [2.2, 2.626, 16.566], [10.117, 7.985, 19.969], [0.204, 1.187, 17.824], [4.898, 0.666, 13.834], [6.953, 0.701, 12.986], [4.877, 3.672, 20.025]]}, "structure_after_r2SCAN": {"cell_angstrom": [10.5, 10.5, 29.0], "elements": "Si O Si O O O O O O Si O O O O Si Si O Si O Si O O O O Si O Si Si O O Si O O Si Si Si O O O Si O Si O O O Si Si Si Si O O O O O O O O O O O Si Si O O Si O O Si O O O O O O O Hf Hf O O Hf O O O Hf O O Hf O Hf O O Hf O Hf O O Hf Hf O O Hf O O Hf O O O O Hf Hf Hf O O O O O Hf O Hf O O O O O O O O Hf Hf O O O Hf Hf Hf O O O O O O Hf Hf O O O Ge O O Ge O Ge Ge O O O O O O O O Ge Th Ge O Th O O", "tags": "000101000011010100011110011110011111011001010010000110010001110111100011112121111121212121212111112212112121222211122122222112111221221212221222111111111111111111111111", "positions_angstrom": [[9.522, 5.212, 6.264], [1.116, 10.161, 7.475], [8.882, 2.516, 6.257], [1.598, 10.029, 11.486], [2.77, 6.05, 5.432], [8.597, 2.956, 12.535], [8.828, 3.955, 5.48], [6.67, 3.954, 8.83], [2.35, 8.626, 5.55], [1.227, 9.735, 5.885], [0.362, 7.948, 12.404], [6.919, 2.914, 15.001], [7.623, 1.512, 5.99], [4.557, 8.287, 9.947], [9.323, 7.994, 6.204], [3.349, 4.466, 8.991], [2.025, 3.406, 5.169], [4.542, 7.228, 8.715], [2.175, 1.933, 7.22], [2.512, 0.817, 11.126], [8.58, 1.212, 10.373], [0.168, 1.27, 8.972], [1.776, 2.229, 11.477], [5.944, 7.46, 7.896], [6.15, 8.318, 6.516], [3.879, 0.745, 11.932], [9.902, 5.303, 15.596], [10.092, 7.995, 9.323], [2.759, 0.72, 9.511], [8.635, 5.38, 7.632], [1.447, 2.0, 5.763], [6.095, 2.151, 10.727], [2.771, 4.727, 12.029], [8.152, 6.973, 11.545], [9.159, 4.201, 11.639], [1.659, 3.831, 11.267], [1.71, 0.561, 5.042], [4.229, 3.166, 9.329], [6.64, 7.184, 11.031], [3.375, 7.465, 6.0], [9.518, 6.581, 5.422], [7.193, 5.706, 17.168], [7.717, 8.217, 6.096], [4.242, 5.772, 9.359], [3.365, 7.484, 7.625], [2.111, 4.739, 6.145], [1.512, 8.411, 11.408], [8.258, 4.146, 8.607], [6.875, 0.624, 7.156], [3.033, 4.495, 7.441], [9.944, 7.774, 7.71], [8.971, 1.243, 15.014], [0.248, 4.316, 11.858], [5.924, 9.937, 6.608], [8.842, 2.826, 7.855], [9.68, 9.485, 9.722], [4.935, 7.755, 5.545], [0.576, 4.932, 6.644], [10.242, 9.147, 5.516], [1.122, 7.845, 9.918], [9.261, 0.416, 9.143], [5.754, 2.682, 9.25], [5.98, 1.523, 8.149], [9.116, 7.063, 10.236], [5.719, 8.523, 11.062], [8.939, 4.124, 10.055], [8.372, 5.5, 12.183], [1.67, 0.915, 8.372], [10.326, 1.927, 5.885], [8.086, 10.448, 8.002], [1.914, 4.272, 9.731], [2.83, 7.688, 12.011], [10.033, 10.086, 19.157], [3.44, 7.233, 17.528], [1.559, 5.261, 23.805], [1.569, 10.578, 18.801], [8.564, 6.706, 22.275], [3.53, 9.595, 14.32], [1.516, 8.929, 20.023], [10.251, 2.572, 19.526], [6.844, 7.066, 17.902], [1.57, 9.862, 16.896], [6.807, 2.87, 21.799], [-0.021, 0.363, 15.846], [1.552, 2.817, 23.742], [4.975, 9.963, 16.527], [3.308, 4.113, 23.381], [9.625, 4.407, 19.249], [6.809, 4.12, 23.385], [1.526, 1.61, 20.203], [5.062, 10.511, 23.801], [3.398, 3.036, 19.706], [10.306, 8.113, 21.784], [3.186, 7.732, 19.573], [7.026, 4.328, 18.031], [10.52, 7.43, 18.383], [5.71, 3.294, 16.472], [5.062, 10.854, 18.287], [6.812, 10.84, 21.988], [8.565, 10.518, 23.799], [4.012, 5.928, 16.003], [3.312, 5.584, 21.989], [4.282, 2.099, 15.777], [6.784, 7.978, 19.638], [10.308, 10.839, 21.978], [8.658, 5.762, 16.53], [3.307, 2.863, 21.793], [8.664, 7.47, 20.171], [5.062, 1.454, 22.279], [10.312, 9.366, 23.367], [1.56, 1.451, 22.266], [10.301, 2.867, 21.788], [3.212, 1.605, 18.221], [4.617, 6.228, 13.718], [6.435, 9.77, 19.15], [8.56, 2.825, 23.751], [5.062, 6.702, 22.278], [2.997, 7.426, 15.05], [3.313, 9.365, 23.371], [6.822, 8.118, 21.793], [3.316, 8.111, 21.789], [3.314, 10.836, 21.981], [5.056, 5.263, 23.809], [6.239, 1.976, 17.889], [1.796, 6.355, 20.078], [1.561, 8.07, 23.737], [5.026, 7.123, 20.154], [6.627, 3.013, 19.641], [0.554, 5.558, 18.613], [8.572, 8.074, 23.75], [6.811, 5.59, 21.996], [10.118, 9.165, 14.919], [8.56, 1.458, 22.273], [1.561, 6.697, 22.271], [3.256, 9.029, 16.288], [5.055, 2.82, 23.755], [9.648, 3.851, 14.956], [5.067, 8.07, 23.748], [8.561, 5.268, 23.806], [10.311, 5.584, 21.985], [3.483, 9.59, 18.746], [6.817, 9.368, 23.377], [10.307, 4.114, 23.377], [1.563, 10.511, 23.792], [6.009, 5.447, 16.03], [2.956, 4.587, 14.877], [3.806, 7.977, 13.415], [8.441, 1.974, 20.075], [0.687, 5.075, 16.621], [9.823, 7.95, 13.752], [3.96, 4.297, 17.246], [8.48, 2.702, 14.252], [3.885, 4.642, 13.308], [4.815, 3.228, 13.295], [5.218, 8.739, 12.607], [10.194, 6.423, 14.514], [8.322, 7.976, 12.844], [6.58, 9.803, 10.604], [1.718, 3.836, 18.871], [5.067, 1.602, 20.142], [1.36, 1.441, 15.069], [7.127, 0.841, 11.228], [2.177, 2.954, 16.406], [10.218, 8.451, 19.794], [0.31, 1.627, 17.715], [4.958, 0.998, 13.775], [7.008, 0.793, 12.95], [4.998, 4.133, 19.866]]}, "run_times": ["melt and quench of 2 cells with the learned potential PET-MAD, 64 runs (168 atoms): 2,076 to 5,942 s each on 4 vCPUs (AMD EPYC, Intel Xeon).", "r²SCAN relaxation, 127 runs (168 atoms): 163 to 1,431 s each on 16 vCPUs (AMD EPYC, Intel Xeon).", "HSE06 single point, 4 runs (168 atoms): 518 to 877 s each on 16 vCPUs (AMD EPYC, Intel Xeon)."]}